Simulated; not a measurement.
{"formula": "RbInCrCl6", "space_group": "C2", "property": "orbital make-up of the electronic states", "method": {"name": "r²SCAN+U+rVV10 (U = 1 eV on Cr), with Löwdin's projections of the states", "program": "our DFT code", "known_error": "In our tests on eleven compounds of Cr to Ni, VASP's U, which acts on other orbitals than our DFT code's, gave the d states 1 to 9 points more of the valence edge, in one made the lowest empty state another band's, and moved the d states' centre up by up to 0.4 eV and the anion's p down by up to 0.6 in the five where those were compared, while another choice of orbitals often changes a share by 10 to 60% of itself."}, "notes": ["Our DFT code projects the states on free atoms' orbitals, made orthogonal by Löwdin's method, and our own script averages over energy, so counts and shares are approximate.", "A shell's centre is the mean energy of the middle 80% of its filled states, over all its element's atoms, and its marks are the means around their 10% and 90% points. Its count includes its share of the bonds, so a formally empty shell has one too.", "Energies are from the valence-band top, and states are counted down to −17 eV. A shell may have gaps between its marks, so its centre is a mean and needn't be a level. Weight in a distant band can pull a mark far out, and the centre too.", "The U lowers the filled states of the shell that it acts on and raises the empty ones, so these figures depend on its size.", "The shares of the highest filled and the lowest empty state are means over any states that are degenerate with them. Those within 0.3 eV can differ, since a flatter band nearby can outweigh that state.", "The rest of the states lies in shells that aren't named, such as most elements' outer s, or in no orbital, as between the atoms. Most metals' empty p shells aren't projected on, so their neighbours' counts and shares take in part of that weight.", "These states are calculated without spin–orbit coupling, which would split In 5p and Rb 4p.", "The remaining notes are on the crystal's structure and ground state.", "In our tests on five chlorides and bromides, the gap in r²SCAN with a U was up to 1.5 eV too narrow.", "r²SCAN+U+rVV10 can choose the wrong magnetic order, or give one to a crystal that really has none."], "caution": "The crystal's structure or ground state is in some doubt; see the notes after the results.", "values": {"filled_shells": {"Rb 4p": {"electrons_per_atom": 6.0, "centre_eV": -10.63, "lower_mark_eV": -10.7, "upper_mark_eV": -10.6}, "In 5s": {"electrons_per_atom": 0.8, "centre_eV": -8.11, "lower_mark_eV": -16.4, "upper_mark_eV": -6.1}, "In 5p": {"electrons_per_atom": 1.4, "centre_eV": null, "lower_mark_eV": null, "upper_mark_eV": -4.2}, "Cr 3d": {"electrons_per_atom": 4.6, "centre_eV": -1.93, "lower_mark_eV": -4.7, "upper_mark_eV": -0.2}, "Cl 3p": {"electrons_per_atom": 5.5, "centre_eV": -3.66, "lower_mark_eV": -5.3, "upper_mark_eV": -2.7}}, "shares_within_0.3_eV_of_the_valence_band_top_percent": {"Cr 3d": 69, "Cl 3p": 26, "the rest": 4}, "shares_within_0.3_eV_of_the_conduction_band_bottom_percent": {"Cr 3d": 70, "Cl 3p": 22, "In 5p": 1, "In 5s": 1, "the rest": 6}, "shares_of_the_highest_filled_state_percent": {"Cr 3d": 68, "Cl 3p": 28, "the rest": 4}, "shares_of_the_lowest_empty_state_percent": {"Cr 3d": 71, "Cl 3p": 22, "In 5p": 1, "the rest": 6}}, "structure": {"cell": {"a": 6.727, "b": 10.978, "c": 7.2, "beta": 93.04}, "sites": [["Rb", "2a", 0, 0, 0], ["In", "2b", 0, 0.3404, 0.5], ["Cr", "2b", 0, 0.6806, 0.5], ["Cl", "4c", 0.1287, 0.5203, 0.6991], ["Cl", "4c", 0.1767, 0.2003, 0.7201], ["Cl", "4c", 0.1836, 0.832, 0.6835]], "relaxed_in": "r²SCAN+U+rVV10 (U = 1 eV on Cr)", "starting_structure": "a calculated one from the Alexandria database"}, "ground_state": {"method": "r²SCAN+U+rVV10", "program": "our DFT code", "energy_above_hull_meV_per_atom": 21, "magnetic_order": "antiferromagnetic"}, "notes_on_the_results": {"notes": ["Part of In 5p lies far down, among the s bands, which pull its lower mark down to −16.1 eV, and can pull its centre too, which comes out at −9.28 eV, so neither is given as a value.", "The highest energy at which Rb 4p holds most of the states is −10.58 eV, and the next band begins 3.60 eV above that.", "The remaining notes are on the crystal's structure and ground state.", "The electrons with a U may settle in several states, and this is the lowest that a search found in this cell."]}, "run_times": {"this_property": ["Our DFT code, r²SCAN+U+rVV10 single point with density of states (18 atoms, 36 k-points, 441-point k-mesh for the density of states, spin-polarised): 2.5 min on 16 vCPUs (Intel Xeon)."]}}